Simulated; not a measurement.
{"formula": "Ca2ZnAsP", "space_group": "Cmc2_1", "property": "phonon spectrum", "method": {"name": "harmonic phonons by finite displacements in r²SCAN", "program": "The DFT code for the forces and phonopy 4.13 for the interpolation, with our own scripts for the force constants and sums", "known_error": "In our tests of r²SCAN on insulators without moments, the highest optical frequency at Γ, without any longitudinal shift, was typically 1.3% from the measured one (91 crystals) and the entropy at 298 K 1.2% (62), with nine in ten within about 6 and 4%, but one soft polar mode was 30% too low."}, "notes": ["The force constants are from frozen waves at 6 distinct wavevectors, on a superlattice that is at least 8 Å across.", "The LO–TO splitting is from Born charges and ε∞ found by perturbation theory with r²SCAN.", "The optical frequencies at Γ are without the shift of the longitudinal modes.", "On a superlattice under 10 Å across the displacements may be off by 5% or more, since it has few of the long waves on which they rest.", "The sums over the modes are given whether or not the crystal survives to each temperature, and leave out anharmonicity and thermal expansion.", "An instability between the calculated wavevectors could be missed, as could a weak one to a uniform strain.", "The Debye temperature is that of a Debye spectrum with the same mean frequency, and can lie far from the usual one, which rests on the sound waves.", "The dispersion's lines are in the reciprocal axes of the conventional cell, and run from Γ up to the wave that doubles the primitive cell. A point with * is interpolated, which is least sure for the lowest branches, and can make a real mode imaginary. At ζ = 0 the longitudinal modes have their shift for that direction. On a superlattice under 10 Å across, a low mode with * can be off by half or more, as one was in our test of HfVGe.", "Wavevectors q are in the reciprocal axes of the conventional cell. After ≡ comes the shortest equivalent one.", "The remaining notes are on the crystal's structure and ground state.", "The gap in r²SCAN is typically 20 to 30% too narrow, by our tests."], "structure": {"cell": {"a": 4.108, "b": 15.558, "c": 7.16}, "sites": [["Ca", "4a", 0, 0.0335, 0], ["Ca", "4a", 0, 0.2079, 0.3452], ["Zn", "4a", 0, 0.4044, 0.1561], ["As", "4a", 0, 0.4347, 0.7932], ["P", "4a", 0, 0.169, 0.7381]], "relaxed_in": "r²SCAN", "starting_structure": "a calculated one from the Open Quantum Materials Database"}, "values": {"has_imaginary_modes": false, "highest_frequency_cm-1": 331, "optical_frequencies_at_gamma_cm-1": [92, 96, 107, 108, 121, 130, 132, 141, 142, 144, 153, 164, 169, 176, 184, 185, 196, 204, 216, 225, 244, 246, 260, 275, 280, 281, 286], "highest_longitudinal_frequency_at_gamma_cm-1": 331, "frequencies_at_zone_boundary_cm-1": {"q = (1, 0, 0) ≡ (0, 1, 0)": [48, 60, 79, 87, 88, 95, 116, 117, 119, 129, 135, 138, 148, 158, 162, 171, 173, 184, 191, 205, 210, 214, 225, 246, 249, 262, 281, 281, 288, 317], "q = (0, 0, 1/2)": [54, 54, 74, 74, 83, 83, 105, 105, 135, 135, 141, 141, 148, 148, 151, 151, 178, 178, 204, 204, 216, 216, 238, 238, 271, 271, 280, 280, 290, 290], "q = (1, 0, 1/2) ≡ (0, 1, 1/2)": [57, 57, 87, 87, 99, 99, 113, 113, 114, 114, 138, 138, 152, 152, 159, 159, 180, 180, 202, 202, 203, 203, 244, 244, 263, 263, 281, 281, 297, 297], "q = (1/2, 1/2, 1/2)": [78, 78, 89, 89, 108, 108, 130, 130, 141, 141, 152, 152, 156, 156, 162, 162, 176, 176, 209, 209, 221, 221, 230, 230, 253, 253, 275, 275, 309, 309], "q = (1/2, 1/2, 0)": [92, 92, 103, 113, 114, 115, 126, 130, 131, 141, 144, 149, 149, 154, 159, 174, 178, 180, 187, 201, 215, 223, 229, 237, 246, 248, 275, 277, 308, 319]}, "dispersion_cm-1": {"(ζ, 0, 0)": {"ζ = 0": [0, 0, 0, 92, 96, 107, 109, 121, 130, 134, 141, 142, 144, 153, 164, 169, 176, 184, 185, 196, 204, 225, 233, 244, 246, 260, 275, 281, 286, 331], "ζ = 1/2*": [92, 94, 102, 109, 113, 115, 126, 130, 132, 141, 146, 148, 150, 155, 161, 172, 177, 180, 186, 200, 216, 223, 229, 237, 246, 247, 275, 277, 308, 319], "ζ = 1": [48, 60, 79, 87, 88, 95, 116, 117, 119, 129, 135, 138, 148, 158, 162, 171, 173, 184, 191, 205, 210, 214, 225, 246, 249, 262, 281, 281, 288, 317]}, "(0, ζ, 0)": {"ζ = 0": [0, 0, 0, 92, 97, 107, 109, 121, 130, 132, 141, 142, 144, 153, 164, 176, 184, 184, 194, 196, 204, 216, 226, 246, 256, 260, 280, 281, 286, 315], "ζ = 1/2*": [30, 36, 53, 90, 99, 104, 109, 115, 121, 135, 138, 140, 150, 159, 164, 165, 181, 184, 189, 205, 205, 215, 227, 245, 255, 260, 281, 281, 287, 316], "ζ = 1": [48, 60, 79, 87, 88, 95, 116, 117, 119, 129, 135, 138, 148, 158, 162, 171, 173, 184, 191, 205, 210, 214, 225, 246, 249, 262, 281, 281, 288, 317]}, "(0, 0, ζ)": {"ζ = 0": [0, 0, 0, 95, 96, 108, 109, 122, 130, 132, 141, 144, 146, 153, 164, 169, 178, 184, 185, 196, 216, 218, 225, 244, 260, 275, 278, 280, 281, 299], "ζ = 1/4*": [31, 40, 50, 84, 92, 99, 101, 122, 130, 133, 133, 139, 145, 156, 157, 169, 175, 182, 192, 205, 213, 224, 227, 239, 265, 276, 280, 280, 281, 297], "ζ = 1/2": [54, 54, 74, 74, 83, 83, 105, 105, 135, 135, 141, 141, 148, 148, 151, 151, 178, 178, 204, 204, 216, 216, 238, 238, 271, 271, 280, 280, 290, 290]}}, "density_of_states": {"bin_width_cm-1": 20, "percent_of_modes": [0, 0, 2, 4, 8, 9, 11, 14, 11, 5, 9, 7, 6, 6, 4, 4, 0]}, "mean_frequency_cm-1": 176, "mean_frequency_by_element_cm-1": {"Ca": 177, "Zn": 134, "As": 149, "P": 243}, "debye_temperature_of_the_mean_frequency_K": 338, "widest_gap_cm-1": 0, "zero_point_energy_meV_per_atom": 32.7, "vibrational_free_energy_meV_per_atom": {"50 K": 32, "100 K": 29, "200 K": 12, "298 K": -17, "600 K": -146, "1000 K": -376}, "vibrational_entropy_J_per_K_mol_atoms": {"50 K": 2.7, "100 K": 10.0, "200 K": 23.0, "298 K": 32.0, "600 K": 48.8, "1000 K": 61.4}, "isochoric_heat_capacity_J_per_K_mol_atoms": {"50 K": 6.2, "100 K": 15.1, "200 K": 21.6, "298 K": 23.3, "600 K": 24.5, "1000 K": 24.8}, "isochoric_specific_heat_at_298_K_J_per_g_K": 0.464, "mean_on_site_force_constant_N_per_m": {"Ca": 82, "Zn": 82, "As": 106, "P": 117}, "rms_displacement_along_one_axis_at_298_K_Å": {"Ca": 0.1, "Zn": 0.102, "As": 0.085, "P": 0.093}, "rms_displacement_along_one_axis_at_0_K_Å": {"Ca": 0.052, "Zn": 0.048, "As": 0.042, "P": 0.052}, "rms_displacement_by_axis_at_298_K_Å": {"Ca": {"a": 0.093, "b": 0.102, "c": 0.104}, "Zn": {"a": 0.088, "b": 0.104, "c": 0.112}, "As": {"a": 0.08, "b": 0.09, "c": 0.085}, "P": {"a": 0.08, "b": 0.089, "c": 0.107}}}, "ground_state": {"method": "r²SCAN", "program": "dft", "energy_above_hull_meV_per_atom": 0, "magnetic_order": "none"}, "notes_on_the_results": {"notes": ["The zone's boundary is listed only where a wave doubles the cell. The softest mode there has 38% of its kinetic energy on As, 34% on Zn and 22% on Ca, and moves the atoms mostly along c.", "The spectrum has no gap wider than 6 cm⁻¹."]}, "run_times": {"this_property": ["r²SCAN single point, 21 runs (10 atoms, 128 k-points): 23 to 39 s each on 4 vCPUs (AMD EPYC), summing to 9.4 min.", "r²SCAN single point, 60 runs (20 atoms, 64 k-points): 16 to 25 s each on 16 vCPUs (AMD EPYC), summing to 19 min.", "r²SCAN DFPT permittivity and Born charges with their ground state (10 atoms, 144 k-points, further k-points of its own for the field's response): 38 s on 16 vCPUs (AMD EPYC).", "phonopy, phonon spectrum and thermal properties from given force constants (10 atoms): 2 s on 4 vCPUs (AMD EPYC).", "phonopy, phonon density of states from given force constants (10 atoms): 2 s on 4 vCPUs (AMD EPYC).", "phonopy, phonon dispersion from given force constants (10 atoms): 1 s on 4 vCPUs (AMD EPYC).", "Together these used 5.8 vCPU-hours."]}}